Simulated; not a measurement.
{"formula": "Y8P3NSe3", "space_group": "R-3m", "property": "optical response and colour of a metal", "method": {"name": "r²SCAN", "program": "dft", "known_error": "In our tests on 21 metals, its reflectance near 633 nm missed the measured one by 4 percentage points in the median, but by 19 to 28 in copper, TiN and AuAl₂, and in an earlier test by 38 in VN."}, "notes": ["The spectrum is that of independent particles, without local fields or spin–orbit coupling. The free electrons' damping isn't calculated, but taken as 0.1 eV. The transitions between bands are smeared by 0.1 eV, and their lifetimes, which would smooth peaks and dips, are left out.", "A reflectance is a flat surface's at normal incidence, and the colour is that of its mirror reflection in daylight. They and ε are means over polarisations. The film is free-standing and has that mean ε, and the sunlight is AM1.5G. The sphere is far smaller than the wavelength, and a value for a range is a mean over photon energy. The dip is the lowest clear local minimum from 390 to 750 nm, and its place is only rough.", "The lowest plasmon is taken as the first energy at which ε₁ rises through zero with an ε₂ under 2, or under 5 if that zero is sharp. The strongest peak of energy loss can lie far higher. Over 8 eV ε₁ often grazes zero, so the plasmon can be many eV wide, and another zero could have counted. Its energy hasn't been tested against measurement."], "values": {"unscreened_plasma_energy_of_free_electrons_eV": 2.98, "least_unscreened_plasma_energy_over_polarisations_eV": 2.35, "polarisation_of_plasmon_and_onset": "across c", "lowest_plasmon_eV": 16.23, "interband_onset_eV": null, "reflectance_percent": {"450 nm": 28, "550 nm": 20, "633 nm": 26, "650 nm": 28}, "permittivity_at_633_nm": {"ε1": 1.3, "ε2": 5.3}, "dip_in_reflectance": {"wavelength_nm": 560, "reflectance_percent": 19}, "interband_ε2": {"0.5 eV": 35, "0.75 eV": 11, "1 eV": 9.0, "1.25 eV": 10, "1.5 eV": 7.3, "2 eV": 4.9, "3 eV": 7.1, "5 eV": 6.3}, "colour_CIELAB": {"L*": 53, "a*": 8, "b*": -10, "C*": 13}, "sunlight_absorbed_by_an_opaque_piece_percent": 59, "daylight_through_a_10_nm_film_percent": 64, "width_of_hyperbolic_range_eV": 0.0, "absorption_of_a_small_sphere_in_water_um2_per_um3": {"400 to 700 nm": 17, "700 to 1350 nm": 15}, "mean_interband_ε2_from_800_to_2500_nm": 12}, "structure": {"cell": {"a": 7.884, "c": 19.813}, "sites": [["Y", "6c", 0, 0, 0.2429], ["Y", "18h", 0.1545, 0.8455, 0.5716], ["P", "9d", 0.5, 0, 0.5], ["N", "3b", 0, 0, 0.5], ["Se", "9e", 0.5, 0, 0]], "relaxed_in": "r²SCAN", "starting_structure": "a calculated one from the Alexandria database"}, "ground_state": {"method": "r²SCAN", "program": "dft", "energy_above_hull_meV_per_atom": 103, "magnetic_order": "none"}, "notes_on_the_results": {"notes": ["The free electrons' plasma energy is 2.98 eV (3.3 across c and 2.4 along c). The plasmon is given for light polarised across c, where the crystal conducts best. That polarisation's ε₁ first rises through zero at 1.85 eV, but with an ε₂ of 3.9 that is too damped to count as a plasmon. With such a loss a zero counts only if its width is under a fifth of its energy, and this one's width is 0.76 eV. The lowest zero that is sharp, or has little loss, is the plasmon at 16.23 eV.", "Up to 8 eV, the mean ε₂ of the transitions between bands has local peaks of 7.1 at 3.0 eV, 7.5 at 4.0 eV and 8.0 at 5.6 eV. For light polarised across c, the ε₂ of the transitions between bands is already over 1 at 0.3 eV, the lowest energy that is looked at, so no onset is given. A clear window, in which it stays under 1 just above the plasmon, is looked for only where the plasmon lies under 5 eV.", "At 633 nm, by axis, ε is 0.95 + 3.6i across c and 2.0 + 8.7i along c. Depending on the polarisation, it reflects 22% across c and 36% along c, a contrast of 14 points.", "Between 0.5 and 5 eV, a small sphere of it in water absorbs with its most prominent peak at 1.72 eV, where its cross-section for each volume is 26 μm² per μm³ and ε is −1.5 + 4.7i for the polarisation that absorbs most. By 5 eV that cross-section has risen further, to 36. The sphere's plasmon needs ε₁ near −3.5 and a small ε₂.", "From 0.95 eV to 1.85 eV, ε₁ is negative for one polarisation and positive for another, and that is the widest of several such stretches. But to count as hyperbolic it has to be larger in size than ε₂ in both, and no such range is 0.05 eV wide. Within that stretch it comes nearest at 1.08 eV, where ε is −7.1 + 12i across c and 4.9 + 8.2i along c."]}, "run_times": {"this_property": ["r²SCAN single point with independent-particle optics (15 atoms, 6×6×6 k-mesh, 218 bands, k·p interpolation between the k-points): 3.1 min on 4 vCPUs (Intel Xeon)."]}}